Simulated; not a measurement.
{"material": "amorphous Al₃₆Si₃₄Y₃₀ oxynitride with 11% N", "family": "silicate glasses and oxynitrides", "design": {"base": "Al", "second": "Y", "second_percent": 30, "third": "Si", "third_percent": 34, "fourth": null, "fourth_percent": 0, "nitrogen": 11}, "nominal_atomic_percent": {"Al": 13.94, "N": 6.74, "O": 54.54, "Si": 13.16, "Y": 11.61}, "method": "One cell of this glass, which learned potentials quenched from the melt and DFT then relaxed. One cell's values scatter about the glass's. Springs kept the hot anions from pairing. So fast a quench leaves more disorder than a real glass has, and the composition may really crystallise or unmix. VASP then calculated the cells in r²SCAN+rVV10 at one k-point, without spin. A cell counts as relaxed if no force is over 0.15 eV/Å. A learned potential proposes how the ions follow a strain or a field, and directions in which it slides are pinned. That can leave one cell's modulus a fifth too high. The moduli are Voigt's averages, an upper bound. Neighbours are counted within 1.32 times the cation's usual distance to its three nearest anions, and their means are over the cations. The mean bond length averages each kind of bond's median. The formation energy is from the elements' crystals and molecules, whose runs had their own cutoff and k-meshes, with no correction. The electrons' responses are plain r²SCAN's. The spectrum is of independent electrons on a finer mesh, with the empty bands raised by HSE06's shift. Tauc's line is fitted where α is 30,000 to 200,000 per cm, and no gap is given where it ends well below the cells' lowest transitions. The index is at 633 nm, from ε∞ in a finite field, with that spectrum's dispersion.", "check_against_measurements": {"summary": "Against measurements on dense films and bulk glasses of oxides and oxynitrides, this method's mean error, and its root-mean-square error in a change, were: density 1% low and 5% (45 cases); Young's modulus 18% low and 21% (29 cases); index 1% high and 3% (34 cases); dielectric constant κ 3% low and 37% (76 cases); Tauc gap 13% low and 23% (31 cases, and 1 with no value). Over amorphous materials of all sorts, they were 1% high and 2% for 50 bond lengths, and 1% high and 13% for 53 coordination numbers. No formation energy or thermal conductivity was compared.", "properties": {"density": {"bar": "met", "least_change_taken_as_resolved": "12%"}, "Young's modulus": {"bar": "missed, with an error in a change of 21% (23% among films), against a bar of 11% and 64% for predicting no change", "least_change_taken_as_resolved": "26%"}, "refractive index": {"bar": "missed, with an error in a change of 4.1% among films, against a bar of 3.5% and 19% for predicting no change", "least_change_taken_as_resolved": "7%"}, "dielectric constant κ": {"bar": "missed, with an error in a change of 37% (45% among films), against a bar of 15% and 90% for predicting no change", "least_change_taken_as_resolved": "57%"}, "Tauc gap": {"bar": "missed, with an error in a change of 23%, against a bar of 9% and 39% for predicting no change", "least_change_taken_as_resolved": "26%"}, "mean bond length": {"bar": "missed, with an error in a change of 2.7% among films, against a bar of 2% and 22% for predicting no change", "least_change_taken_as_resolved": "4%"}, "mean coordination number": {"bar": "missed, with an error in a change of 13% (15% among films), against a bar of 10% and 69% for predicting no change", "least_change_taken_as_resolved": "17%"}}}, "atoms_in_the_cell": {"Al": 14, "N": 7, "O": 53, "Si": 13, "Y": 11}, "density_g_per_cm3": 3.546, "youngs_modulus_gpa": 120.259, "mean_coordination": 4.895, "mean_bond_length_angstrom": 1.973, "formation_energy_ev_per_atom": -3.103, "bulk_modulus_gpa": 102.964, "shear_modulus_gpa": 46.065, "failures": [], "structure_from_the_learned_potential": {"cubic_cell_side_angstrom": 10.79, "positions_angstrom": {"Al": [[8.845, 3.199, 9.496], [8.721, 7.661, 0.135], [1.273, 8.174, 1.315], [5.913, 0.325, 2.677], [6.41, 2.426, 4.87], [4.039, 3.04, 9.808], [1.705, 4.629, 6.03], [8.638, 0.011, 4.182], [1.301, 5.349, 2.892], [7.469, 0.55, 7.113], [4.76, 7.881, 9.526], [3.684, 6.817, 1.386], [2.208, 0.442, 6.392], [3.539, 1.987, 4.038]], "N": [[9.035, 6.365, 5.779], [9.525, 2.283, 2.534], [4.18, 9.679, 9.709], [0.612, 1.69, 0.509], [0.882, 0.558, 7.592], [3.284, 8.592, 1.405], [7.222, 1.211, 3.615]], "O": [[3.222, 4.421, 9.076], [7.618, 3.632, 4.162], [3.188, 0.516, 0.857], [10.781, 8.606, 5.41], [0.628, 8.514, 8.391], [8.161, 10.402, 5.802], [0.734, 5.902, 9.138], [7.131, 3.273, 1.67], [10.689, 4.413, 5.153], [3.549, 10.353, 7.122], [9.785, 3.79, 0.08], [8.411, 4.289, 8.26], [8.871, 9.468, 0.008], [7.975, 6.017, 10.547], [1.015, 6.304, 6.165], [0.098, 6.434, 3.564], [2.366, 1.855, 5.348], [2.316, 2.014, 2.745], [6.1, 0.883, 0.975], [4.85, 3.087, 4.461], [4.66, 6.588, 10.753], [1.455, 9.561, 0.004], [10.651, 7.522, 0.239], [2.302, 4.641, 4.247], [10.457, 0.181, 4.158], [3.665, 7.123, 8.264], [7.068, 2.15, 6.448], [10.194, 2.291, 8.8], [6.484, 8.136, 9.456], [8.604, 10.644, 8.346], [1.979, 6.401, 1.642], [6.893, 7.38, 4.103], [3.609, 7.581, 4.981], [7.55, 7.531, 1.593], [5.916, 9.355, 2.726], [7.244, 7.882, 6.757], [4.434, 0.521, 3.61], [5.993, 0.07, 8.033], [4.029, 1.572, 8.894], [1.141, 3.434, 7.339], [0.622, 3.937, 2.119], [1.089, 9.015, 2.893], [4.738, 5.995, 2.526], [2.021, 9.996, 5.055], [5.524, 3.409, 10.647], [9.966, 2.174, 6.068], [8.504, 9.366, 3.228], [5.506, 5.284, 8.392], [2.823, 3.034, 0.289], [3.368, 5.1, 6.619], [7.705, 1.994, 10.115], [9.247, 7.5, 8.941], [6.523, 5.497, 5.815]], "Si": [[0.044, 7.312, 9.346], [7.269, 8.42, 2.907], [7.988, 2.612, 2.936], [3.082, 9.804, 0.233], [2.193, 1.774, 1.121], [7.426, 6.825, 5.538], [0.168, 2.044, 7.345], [0.564, 9.612, 4.296], [10.534, 6.125, 5.094], [4.396, 0.062, 8.431], [10.448, 2.891, 1.279], [6.58, 2.338, 0.426], [3.975, 5.485, 8.091]], "Y": [[7.057, 10.163, 9.965], [6.364, 5.545, 1.001], [2.246, 8.069, 6.675], [8.611, 4.01, 6.144], [10.637, 10.741, 9.669], [7.391, 6.271, 8.429], [0.446, 2.451, 4.102], [3.621, 9.187, 3.558], [4.512, 5.526, 4.66], [1.098, 3.901, 9.624], [9.283, 8.824, 7.008]]}}, "structure_relaxed_by_dft": {"cubic_cell_side_angstrom": 10.769, "positions_angstrom": {"Al": [[8.82, 3.198, 9.474], [8.694, 7.634, 0.116], [1.277, 8.156, 1.306], [5.893, 0.321, 2.675], [6.389, 2.428, 4.87], [4.031, 3.042, 9.774], [1.696, 4.623, 6.02], [8.63, 0.019, 4.174], [1.291, 5.342, 2.887], [7.452, 0.549, 7.098], [4.752, 7.867, 9.516], [3.672, 6.786, 1.376], [2.215, 0.448, 6.378], [3.533, 1.986, 4.028]], "N": [[9.016, 6.381, 5.774], [9.507, 2.265, 2.537], [4.17, 9.659, 9.684], [0.612, 1.693, 0.51], [0.888, 0.562, 7.577], [3.285, 8.563, 1.389], [7.203, 1.208, 3.615]], "O": [[3.196, 4.417, 9.057], [7.599, 3.631, 4.155], [3.186, 0.511, 0.864], [10.757, 8.572, 5.391], [0.625, 8.498, 8.372], [8.146, 10.38, 5.79], [0.754, 5.89, 9.123], [7.115, 3.263, 1.669], [10.67, 4.425, 5.147], [3.551, 10.324, 7.098], [9.748, 3.779, 0.085], [8.402, 4.288, 8.233], [8.861, 9.446, 10.758], [7.953, 5.977, 10.522], [1.023, 6.306, 6.163], [0.096, 6.436, 3.555], [2.37, 1.858, 5.342], [2.318, 2.023, 2.742], [6.081, 0.878, 0.978], [4.838, 3.091, 4.435], [4.651, 6.562, 10.725], [1.451, 9.542, 0.0], [10.628, 7.505, 0.243], [2.295, 4.638, 4.235], [10.447, 0.188, 4.163], [3.676, 7.103, 8.245], [7.049, 2.145, 6.442], [10.163, 2.284, 8.784], [6.482, 8.118, 9.461], [8.587, 10.631, 8.328], [1.969, 6.385, 1.634], [6.889, 7.373, 4.089], [3.6, 7.56, 4.975], [7.551, 7.509, 1.581], [5.913, 9.334, 2.698], [7.207, 7.88, 6.752], [4.42, 0.512, 3.614], [5.987, 0.064, 8.018], [4.011, 1.568, 8.867], [1.125, 3.437, 7.324], [0.612, 3.932, 2.121], [1.094, 9.002, 2.882], [4.725, 5.985, 2.526], [2.02, 9.971, 5.05], [5.504, 3.402, 10.629], [9.935, 2.174, 6.051], [8.502, 9.359, 3.209], [5.498, 5.218, 8.369], [2.824, 3.025, 0.283], [3.364, 5.078, 6.6], [7.684, 1.988, 10.093], [9.226, 7.469, 8.93], [6.513, 5.487, 5.81]], "Si": [[0.049, 7.295, 9.332], [7.268, 8.407, 2.889], [7.974, 2.607, 2.936], [3.079, 9.781, 0.233], [2.189, 1.771, 1.121], [7.404, 6.823, 5.531], [0.161, 2.04, 7.331], [0.566, 9.592, 4.287], [10.517, 6.15, 5.094], [4.389, 0.056, 8.413], [10.419, 2.886, 1.281], [6.56, 2.333, 0.425], [3.97, 5.462, 8.07]], "Y": [[7.051, 10.157, 9.955], [6.35, 5.526, 1.005], [2.253, 8.075, 6.674], [8.6, 4.019, 6.124], [10.615, 10.731, 9.653], [7.362, 6.247, 8.41], [0.447, 2.452, 4.101], [3.614, 9.154, 3.552], [4.501, 5.503, 4.652], [1.091, 3.883, 9.613], [9.257, 8.8, 6.995]]}}, "run_times": ["melt and quench on the learned potential PET-MAD-S 1.6 (with VASP's single points, to correct its pressure), 6 runs (98 to 101 atoms): 3,329 to 7,121 s each on 4 vCPUs (AMD EPYC, Intel Xeon).", "r²SCAN+rVV10 relaxation in VASP, 6 runs (98 to 101 atoms): 250 to 764 s each on 16 vCPUs (AMD EPYC, Intel Xeon).", "r²SCAN response to a field in VASP, 4 runs (98 to 101 atoms): 748 to 1,692 s each on 16 vCPUs (AMD EPYC, Intel Xeon).", "r²SCAN+rVV10 force constants in VASP, 4 runs (98 to 101 atoms): 542 to 1,120 s each on 16 vCPUs (AMD EPYC, Intel Xeon).", "r²SCAN+rVV10 elastic constants in VASP, 6 runs (98 to 101 atoms): 649 to 2,998 s each on 16 vCPUs (AMD EPYC).", "HSE06 levels in VASP, 4 runs (98 to 101 atoms): 140 to 505 s each on 16 vCPUs (AMD EPYC, Intel Xeon).", "r²SCAN optical spectrum in VASP, 4 runs (98 to 101 atoms): 486 to 562 s each on 16 vCPUs (AMD EPYC, Intel Xeon)."]}